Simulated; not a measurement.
{"formula": "LiScGeO4", "space_group": "Pnma", "property": "dielectric response", "method": {"name": "r²SCAN perturbation theory, at 0 K", "program": "dft", "known_error": "In our tests against measurements, in r²SCAN, electronic permittivities under 5, in transition metals' compounds, were typically 10% off (4 crystals), and static ones under 20 were 4% off (85, mostly measured at room temperature)."}, "notes": ["The indices and the reflectance, at normal incidence, hold well below the gap and above the vibrations, and the polarisability is by Clausius and Mossotti's relation. A single permittivity is a mean over directions, and the single index and the reflectance follow from the mean electronic permittivity. The principal indices are listed lowest first, and the birefringence is their spread.", "Tensors have x along a and y in the plane of a and b, and a Born tensor is that of the atom at its site's listed position, with a row for each direction of the field. An element's sites are numbered in the structure's order.", "The listed frequencies are harmonic, at Γ and transverse, with each degenerate set given once. Stability away from Γ wasn't calculated.", "The remaining notes are on the crystal's structure and ground state.", "The gap in r²SCAN is typically 20 to 30% too narrow, by our tests."], "structure": {"cell": {"a": 10.653, "b": 5.992, "c": 4.963}, "sites": [["Li", "4a", 0, 0, 0], ["Sc", "4c", 0.2285, 0.25, 0.4966], ["Ge", "4c", 0.4105, 0.25, 0.052], ["O", "4c", 0.0585, 0.25, 0.2982], ["O", "4c", 0.4037, 0.25, 0.7047], ["O", "8d", 0.1723, 0.5296, 0.7155]], "relaxed_in": "r²SCAN", "starting_structure": "a calculated one from the Materials Project"}, "values": {"static_permittivity": 13.1, "electronic_permittivity": 3.47, "ionic_permittivity": 9.63, "refractive_index": 1.86, "principal_refractive_indices": [1.849, 1.856, 1.887], "birefringence": 0.038, "reflectance_below_the_gap": 0.091, "electronic_polarisability_Å3_per_formula_unit": 8.54, "static_permittivity_tensor": [[15.0, 0, 0], [0, 14.2, 0], [0, 0, 10.2]], "electronic_permittivity_tensor": [[3.56, 0, 0], [0, 3.44, 0], [0, 0, 3.42]], "born_charges_e": [{"site": "Li", "mean": 1.14, "tensor": [[1.08, -0.2, 0.04], [-0.11, 1.05, 0.08], [0.05, 0.06, 1.28]]}, {"site": "Sc", "mean": 3.86, "tensor": [[4.08, 0, 0.13], [0, 4.03, 0], [0.02, 0, 3.46]]}, {"site": "Ge", "mean": 3.21, "tensor": [[3.42, 0, 0.22], [0, 3.15, 0], [-0.19, 0, 3.06]]}, {"site": "O1", "mean": -2.02, "tensor": [[-3.06, 0, -0.18], [0, -1.47, 0], [-0.24, 0, -1.53]]}, {"site": "O2", "mean": -1.93, "tensor": [[-1.97, 0, -0.46], [0, -1.41, 0], [-0.53, 0, -2.42]]}, {"site": "O3", "mean": -2.13, "tensor": [[-1.77, 0.25, -0.28], [0.38, -2.68, -0.48], [-0.32, -0.42, -1.93]]}], "infrared_active_frequencies_cm-1": [81, 135, 173, 176, 200, 204, 231, 238, 247, 250, 261, 298, 312, 320, 328, 337, 343, 352, 359, 416, 418, 426, 430, 435, 475, 498, 506, 549, 653, 748, 756, 774, 781, 790, 853], "permittivity_that_each_adds": [0.25, 0.12, 1.81, 0.02, 0.0, 0.6, 0.3, 0.0, 1.17, 0.02, 0.04, 0.98, 0.01, 0.05, 0.26, 0.57, 0.07, 1.44, 0.12, 0.05, 0.04, 0.01, 0.5, 0.07, 0.18, 0.01, 0.17, 0.1, 0.3, 0.18, 0.01, 0.12, 0.04, 0.0, 0.01], "other_optical_frequencies_cm-1": [64, 94, 104, 125, 133, 137, 153, 154, 164, 164, 205, 226, 230, 233, 258, 258, 263, 267, 285, 287, 292, 305, 327, 356, 363, 383, 384, 394, 408, 431, 437, 445, 452, 454, 488, 515, 580, 653, 655, 656, 711, 717, 777, 782, 784, 820], "highest_polar_longitudinal_frequency_cm-1": 868}, "ground_state": {"method": "r²SCAN", "program": "dft", "energy_above_hull_meV_per_atom": 5, "magnetic_order": "none"}, "notes_on_the_results": {"notes": ["Of the 9.63 that the ions add to the mean permittivity, 1.81 comes from the vibration at 173 cm⁻¹ (kinetic energy 73% Li and 20% O), 1.44 from that at 352 cm⁻¹ (59% O, 26% Sc and 12% Li) and 1.17 from that at 247 cm⁻¹ (49% O and 45% Li). The lowest vibration that adds 0.1 or more is at 81 cm⁻¹ (80% Li and 18% O), and adds 0.25. The polar vibrations' mean frequency, weighted by what each adds and taken over inverse squares, is 228 cm⁻¹.", "The lowest optical vibration's kinetic energy is 57% Li, 21% O and 17% Ge, and the highest one's 81% O and 16% Ge.", "The structure's symmetry forbids piezoelectricity."]}, "run_times": {"this_property": ["r²SCAN DFPT Γ-point phonons, permittivity and Born charges with their ground state (28 atoms, 36 k-points, further k-points of its own for the field's response): 41 s on 16 vCPUs (AMD EPYC)."]}}